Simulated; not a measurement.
{"formula": "Sc6Co2Ge", "space_group": "Immm", "property": "relaxed structure and formation energy", "method": {"name": "r²SCAN", "program": "dft", "known_error": "On alloys and other crystals with few anions or none in our tests, it missed measured formation enthalpies by 0.05 eV per atom and volumes by 1.5% on average. Its competing phases and elements may have used any of our builds. Put on one zero, their energies agreed within 0.13 meV per atom in nine of ten, but about one magnetic run in fifty ended in another state."}, "notes": ["A learned potential took the relaxation's first steps, and DFT finished it. No distortion of lower symmetry was looked for, except any that an order of spins or orbitals brings, so the crystal may be unstable against one.", "The hull is built from a list of measured and predicted phases of these elements, in the same method. Most of those were relaxed by a learned potential and then loosely by DFT, which in a few left the potential's cell as it was.", "In our tests the cohesive energies of 22 transition metals missed by 0.4 eV per atom on average, and a compound carries its elements' errors in proportion.", "The states at the Fermi level are averaged over about 0.1 eV.", "A label such as Sc1 counts that element's sites, in the structure's order.", "The formation energy is relative to hcp Sc (ferromagnetic in r²SCAN, unlike the real metal; the moments lower that metal by about 40 meV per Sc atom), ferromagnetic fcc Co (lower in r²SCAN than its usual form) and diamond Ge.", "Our list of phases has no other structure of this formula, so none was compared.", "r²SCAN puts the magnetic metals Cr, Fe and Co too low in energy beside many of their compounds, so one that has been made can seem unstable, most of all where that element is among its competing phases. In our tests, the formation energies of CoSb, Co₂P, Zr₂Co, HfCo₂, FeGe, FeSi and Cr₃Si lay about 0.1 to 0.2 eV per atom above measured ones, but those of Pt's alloys with Cr or Fe (CrPt₃, FePt, FePt₃ and Fe₃Pt) lay about as far below."], "structure": {"cell": {"a": 8.72, "b": 8.768, "c": 9.046}, "sites": [["Sc", "8l", 0, 0.2971, 0.2381], ["Sc", "8m", 0.1921, 0, 0.1738], ["Sc", "8n", 0.2776, 0.3178, 0], ["Co", "4g", 0, 0.1581, 0], ["Co", "4i", 0, 0, 0.38], ["Ge", "2b", 0, 0.5, 0.5], ["Ge", "2d", 0.5, 0, 0.5]], "relaxed_in": "r²SCAN", "before_relaxation": {"source": "a calculated one from the Alexandria database", "space_group": "Immm", "cell": {"a": 8.719, "b": 8.762, "c": 9.117}, "sites": [["Sc", "8l", 0, 0.2974, 0.2396], ["Sc", "8m", 0.1936, 0, 0.174], ["Sc", "8n", 0.2776, 0.3174, 0], ["Co", "4g", 0, 0.1588, 0], ["Co", "4i", 0, 0, 0.3781], ["Ge", "2b", 0, 0.5, 0.5], ["Ge", "2d", 0.5, 0, 0.5]]}}, "values": {"formation_energy_eV_per_atom": -0.361, "energy_above_hull_meV_per_atom": 42, "cohesive_energy_eV_per_atom": 4.53, "band_gap_eV": 0.0, "states_at_fermi_level_per_eV_per_atom": 0.47, "unenhanced_sommerfeld_coefficient_mJ_per_K2_per_mol_of_atoms": 1.1, "density_g_per_cm3": 4.42, "volume_Å3_per_atom": 19.21, "magnetic_order": "none", "dimensions_of_bonding": 3, "is_polar": false, "nearest_neighbours_Å": {"Co–Co": 2.17, "Sc–Co": 2.47, "Sc–Ge": 2.79}, "neighbours": {"Sc1": "2 Co at 2.47 and 2.90 Å, 2 Ge at 2.79 and 2.96 Å and 9 Sc at 3.15 to 3.56 Å", "Sc2": "3 Co (1 at 2.51 and 2 at 2.68 Å), 1 Ge at 3.11 Å and 10 Sc at 3.14 to 3.37 Å", "Sc3": "3 Co (2 at 2.74 and 1 at 2.80 Å), 2 Ge at 2.90 and 3.39 Å and 9 Sc at 3.19 to 3.37 Å", "Co1": "8 Sc (2 at 2.47, 4 at 2.68 and 2 at 2.80 Å), 1 Co at 2.77 Å and 1 Ge at 3.00 Å", "Co2": "1 Co at 2.17 Å and 8 Sc (2 at 2.51, 4 at 2.74 and 2 at 2.90 Å)", "Ge1": "12 Sc (4 at 2.96, 4 at 3.11 and 4 at 3.39 Å) [icosahedron]", "Ge2": "8 Sc (4 at 2.79 and 4 at 2.90 Å) and 2 Co at 3.00 Å"}, "lowest_mixture_of_other_formulas": [{"formula": "ScCo", "space_group": "Pm-3m", "share_of_atoms": 0.444, "formation_energy_eV_per_atom": -0.295, "structure_is_from": "the Materials Project"}, {"formula": "Sc5Ge3", "space_group": "P6_3/mcm", "share_of_atoms": 0.296, "formation_energy_eV_per_atom": -0.919, "structure_is_from": "the Materials Project"}, {"formula": "Sc", "share_of_atoms": 0.259}], "energy_above_that_mixture_meV_per_atom": 42}, "notes_on_the_results": {"notes": ["The relaxed crystal is itself among the listed phases, one from Alexandria.", "No lower state came from starting with parallel or opposed spins. The first, coarse run had moments, which died in the relaxation."]}, "run_times": {"relaxation_and_ground_state": ["The learned potential PET-OMat, first guess at the structure, which DFT may not use (18 atoms): 9 s on 4 vCPUs (AMD EPYC).", "r²SCAN single point (18 atoms, 3×3×3 k-mesh, spin-polarised): 69 s on 4 vCPUs (Intel Xeon Platinum 8259CL).", "r²SCAN single point (18 atoms, 256 k-points): 9 s on 16 vCPUs (AMD EPYC).", "r²SCAN relaxation, 2 runs (18 atoms, 108 k-points, spin-polarised, 5 steps): 44 s each on 16 vCPUs (AMD EPYC).", "r²SCAN single point, 16 runs (light settings): from 14 s (18 atoms, 192 k-points) to 4.3 min (36 atoms, 96 k-points, spin-polarised) on 16 vCPUs (Intel Xeon), summing to 24 min.", "r²SCAN single point (18 atoms, 5×5×5 k-mesh, light settings): 37 s on 4 vCPUs (Intel Xeon).", "r²SCAN single point with band energies (18 atoms, 5×5×5 k-mesh, bands at 153 k-points): 47 s on 4 vCPUs (AMD EPYC 9R45).", "Together these used 7.0 vCPU-hours."]}}